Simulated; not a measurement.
{"formula": "YPtAl5", "space_group": "P4/mmm", "property": "orbital make-up of the electronic states", "method": {"name": "r²SCAN, with Löwdin's projections of the states", "program": "our DFT code", "known_error": "In our tests on 61 crystals, our DFT code and VASP agreed within 0.05 eV on a centre and 1 point on a share nine times in ten, but another choice of orbitals often changes a share by 10 to 60% of itself, and typically moves a centre by 0.1 eV, or by 0.3 for an early metal's d and 0.7 for a metal's p."}, "notes": ["Our DFT code projects the states on free atoms' orbitals, made orthogonal by Löwdin's method, and our own script averages over energy, so counts and shares are approximate.", "A shell's centre is the mean energy of the middle 80% of its filled states, over all its element's atoms, and its marks are the means around their 10% and 90% points. Its count includes its share of the bonds, so a formally empty shell has one too.", "Energies are from the Fermi level, and states are counted down to −12 eV, or −17 for Y 4d and Al 3p. A shell may have gaps between its marks, so its centre is a mean and needn't be a level. Weight in a distant band can pull a mark far out, and the centre too.", "Densities of states are of both spins, and are converged to about 5%, except beside narrow peaks and in dips. Those at the Fermi level are averaged over about 0.1 eV, so beside a steep edge they take in its tail.", "The rest of the states lies in shells that aren't named, such as most elements' outer s, or in no orbital, as between the atoms. Most metals' empty p shells aren't projected on, so their neighbours' counts and shares take in part of that weight.", "The d shell of Y is wide enough to take in part of the neighbours' states, so its weight in the filled states and at the Fermi level can be too high.", "These states are calculated without spin–orbit coupling, which would split Pt 5d."], "structure": {"cell": {"a": 4.3, "c": 6.899}, "sites": [["Y", "1a", 0, 0, 0], ["Pt", "1b", 0, 0, 0.5], ["Al", "1c", 0.5, 0.5, 0], ["Al", "4i", 0, 0.5, 0.2998]], "relaxed_in": "r²SCAN", "starting_structure": "a calculated one from the Alexandria database"}, "values": {"filled_shells": {"Y 4d": {"electrons_per_atom": 2.7, "centre_eV": -2.83, "lower_mark_eV": -6.4, "upper_mark_eV": -0.6}, "Pt 5d": {"electrons_per_atom": 9.0, "centre_eV": -5.2, "lower_mark_eV": -6.6, "upper_mark_eV": -3.2}, "Al 3p": {"electrons_per_atom": 2.1, "centre_eV": -3.83, "lower_mark_eV": -7.8, "upper_mark_eV": -1.0}}, "states_at_the_fermi_level_per_eV_per_atom": 0.3, "mean_states_per_eV_per_atom_in_ranges_from_the_fermi_level": {"−1.5 to 0 eV": 0.27, "−0.3 to 0 eV": 0.27, "0 to 0.3 eV": 0.33, "0 to 1.5 eV": 0.36}, "shares_at_the_fermi_level_percent": {"Al 3p": 53, "Y 4d": 21, "Pt 5d": 7, "the rest": 19}, "states_at_the_fermi_level_per_eV_per_atom_of_its_element": {"Y 4d": 0.44, "Pt 5d": 0.15, "Al 3p": 0.23}}, "ground_state": {"method": "r²SCAN", "program": "our DFT code", "energy_above_hull_meV_per_atom": 59, "magnetic_order": "none"}, "notes_on_the_results": {"notes": ["Within 1.5 eV of the Fermi level the density of states, per eV and atom and averaged over about 0.1 eV, is highest (0.48) at +1.20 eV. Within 1.5 eV of the Fermi level it is lowest (0.24) at −0.50 eV."]}, "run_times": {"this_property": ["Our DFT code, r²SCAN single point with density of states (7 atoms, 320 k-points, 2,250-point k-mesh for the density of states): 17 s on 4 vCPUs (AMD EPYC)."]}}